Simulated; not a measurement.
{"formula": "TiTa2Se4S2", "space_group": "P3m1", "property": "magnetic moments under pressure", "method": {"name": "r²SCAN+rVV10, from cells of slightly less and more volume with the shape and atoms relaxed, at 0 K", "program": "dft", "known_error": "In our tests of r²SCAN on three strongly magnetic metals, the net moment's fall with pressure was within 12% of the measured one in two of them, but three times too small in YFe₂, and in 29 crystals whose d ln m/d ln V was 1 or more, another meta-GGA found no magnetic order in half, and typically differed by a factor of two in the rest."}, "notes": ["Its molecules, chains or layers are only weakly bound to one another, so the modulus, and any slope per GPa, is rough.", "The values leave out spin–orbit coupling.", "The remaining notes are on the crystal's structure and ground state.", "The magnetic orders were compared without spin–orbit coupling, which is strong on Ta, and can change which is lowest.", "r²SCAN+rVV10 can give a metal moments that are too large, or that the real one lacks, and can choose the wrong order."], "caution": "Some of these results are doubtful; see the notes after them.", "values": {"log_moment_slope_with_log_volume": 0.84, "hydrostatic_bulk_modulus_GPa": 32.0}, "structure": {"cell": {"a": 3.418, "c": 19.563}, "sites": [["Ti", "1a", 0, 0, 0], ["Ta", "1a", 0, 0, 0.3456], ["Ta", "1b", "1/3", "2/3", 0.6807], ["Se", "1a", 0, 0, 0.5948], ["Se", "1a", 0, 0, 0.7663], ["Se", "1b", "1/3", "2/3", 0.26], ["Se", "1b", "1/3", "2/3", 0.4315], ["S", "1b", "1/3", "2/3", 0.0753], ["S", "1b", "1/3", "2/3", 0.9243]], "relaxed_in": "r²SCAN+rVV10", "starting_structure": "a calculated one from the Alexandria database"}, "ground_state": {"method": "r²SCAN+rVV10", "program": "dft", "energy_above_hull_meV_per_atom": 95, "magnetic_order": "ferromagnetic", "kind_of_order_is_decided_in_this_method": false}, "notes_on_the_results": {"notes": ["With 2% less and more volume (steps of 0.02 in ln V), and the shape and atoms relaxed, in the same magnetic order, the pressure changes by +0.72 and −0.56 GPa, which is a bulk modulus of 32.0 GPa. Each 1% of volume changes a by 0.12% and c by 0.75%.", "The integral of the spin density's size, which is 0.19 μB per atom, changes by −1.73% when squeezed and by +1.63% when stretched, so d ln m/d ln V is 0.84. The net moment changes by −0.032 and +0.029 μB per formula unit.", "Its elastic constants didn't settle whether the structure is mechanically stable, and these results are for it with its symmetry kept.", "The remaining notes are on the crystal's structure and ground state.", "The magnetic order is undecided, since the lowest states are too close to rank with confidence."]}, "run_times": {"this_property": ["r²SCAN+rVV10 relaxation in a fixed cell, 5 runs (9 atoms, 450 k-points, spin-polarised): from 39 s (3 steps) to 75 s (5 steps) on 16 vCPUs (Intel Xeon), summing to 5.2 min."]}}